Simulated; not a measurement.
{"formula": "CoI2", "space_group": "P-3m1", "property": "Bader charges", "method": {"name": "r²SCAN+U+rVV10 (U = 2.3 eV on Co), with Bader's analysis of the density", "program": "our DFT code", "known_error": "In our tests on over 100 crystals, our DFT code's and VASP's mean charges of an element differed by 0.01 e in the median, and by about 0.3 e at most, in perchlorates, where our DFT code's match a calculation with all the electrons."}, "notes": ["A Bader charge is not an oxidation state: in a salt it's usually smaller, and in an alloy it also counts how the atoms share the space.", "Our own script averages the atoms' charges, and gives any maximum of the density on a bond between two like atoms of a non-metal or metalloid to those atoms.", "The values leave out spin–orbit coupling.", "The remaining notes are on the crystal's structure and ground state.", "In our tests on five chlorides and bromides, the gap in r²SCAN with a U was up to 1.5 eV too narrow.", "With spin–orbit coupling a gap in r²SCAN+U+rVV10 is usually too narrow, so it needn't be nearer the real one than the gap without.", "r²SCAN+U+rVV10 can choose the wrong magnetic order, or give one to a crystal that really has none."], "values": {"mean_charges_e": {"Co": 0.94, "I": -0.47}, "mean_basin_volumes_Å3": {"Co": 12.9, "I": 40.5}}, "structure": {"cell": {"a": 4.039, "c": 6.642}, "sites": [["Co", "1a", 0, 0, 0], ["I", "2d", "1/3", "2/3", 0.2357]], "relaxed_in": "r²SCAN+U+rVV10 (U = 2.3 eV on Co)", "starting_structure": "a calculated one from the Materials Project"}, "ground_state": {"method": "r²SCAN+U+rVV10", "program": "our DFT code", "energy_above_hull_meV_per_atom": 0, "magnetic_order": "antiferromagnetic"}, "run_times": {"this_property": ["Our DFT code, r²SCAN+U+rVV10 single point with Bader charges (6 atoms, 225 k-points, spin-polarised): 26 s on 4 vCPUs (AMD EPYC)."]}}